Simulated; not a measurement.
{"formula": "LiFeP2O7", "space_group": "P2_1", "property": "magnetic ground state among collinear orders", "method": {"name": "r²SCAN+U (U = 2.5 eV on Fe)", "program": "dft", "known_error": "On oxides and halides with a U in our tests, it told rightly whether a magnet has a net moment or is an antiferromagnet in 158 of 184, missed measured ordered moments by 0.3 μB on average, and gave an order to 10 of 11 that really have none. Its competing phases and elements may have used one too. Put on one zero, their energies agreed within 0.13 meV per atom in nine of ten, but about one magnetic run in fifty ended in another state."}, "notes": ["The moments are spins alone, and a site's is that within a sphere whose radius is about 0.4 of its atom's shortest bond.", "A label such as O1 counts that element's sites, in the structure's order.", "In our tests on oxides, the gap in r²SCAN with a U missed measured ones by 0.5 eV on average, and was about as often too wide as too narrow."], "caution": "Some of these results are doubtful; see the notes after them.", "values": {"magnetic_order": "antiferromagnetic", "kind_of_order_is_decided_in_this_method": true, "net_moment_μB_per_formula_unit": 0.0, "site_moments_μB": {"Fe": [4.05, -4.05], "O1": [0.08, -0.08], "O2": [0.05, -0.05], "O3": [0.05, -0.05], "O4": [0.06, -0.06], "O5": [0.08, -0.08], "O7": [0.05, -0.05]}, "list_of_orders": [{"order": "the ground state's order (spins opposed in none of the Fe–Fe pairs at 4.84 Å, all at 5.20 Å, all at 5.56 Å and none at 6.98 Å)", "energy_meV_per_magnetic_atom": -12.7}, {"order": "spins opposed in all of the Fe–Fe pairs at 4.84 Å, none at 5.20 Å, none at 5.56 Å and all at 6.98 Å", "energy_meV_per_magnetic_atom": -9.3}, {"order": "spins opposed in all of the Fe–Fe pairs at 4.84 Å, none at 5.20 Å, all at 5.56 Å and none at 6.98 Å", "energy_meV_per_magnetic_atom": -9.2}, {"order": "spins opposed in none of the Fe–Fe pairs at 4.84 Å, none at 5.20 Å, all at 5.56 Å and all at 6.98 Å", "energy_meV_per_magnetic_atom": -8.7}, {"order": "parallel spins", "energy_meV_per_magnetic_atom": 0}]}, "structure": {"cell": {"a": 4.838, "b": 8.106, "c": 6.977, "beta": 109.28}, "sites": [["Li", "2a", 0.1768, 0, 0.1671], ["Fe", "2a", 0.2186, 0.3613, 0.2342], ["P", "2a", 0.2075, 0.0768, 0.5824], ["P", "2a", 0.4019, 0.6809, 0.0235], ["O", "2a", 0.0619, 0.5375, 0.3628], ["O", "2a", 0.134, 0.1648, 0.3792], ["O", "2a", 0.1902, 0.8253, 0.9807], ["O", "2a", 0.2458, 0.516, 0.0115], ["O", "2a", 0.3923, 0.9244, 0.5853], ["O", "2a", 0.3996, 0.2088, 0.7438], ["O", "2a", 0.3962, 0.1801, 0.1029]], "relaxed_in": "r²SCAN+U (U = 2.5 eV on Fe)", "starting_structure": "a measured one from the Crystallography Open Database"}, "measured": ["The measured magnetic order is antiferromagnetic, slightly canted, at 5 K, by magnetisation measurements, on a single crystal (Liang et al., arXiv:1208.6182, 2012).", "The measured ordered moment of its Fe atoms is 4.6 μB, at 1.5 K (quoted by Guo et al., arXiv:2207.07592, 2022).", "A real order can be non-collinear, or repeat over a longer distance than any of the few arrangements that are calculated.", "An ordered moment that is measured by neutrons includes the orbital part, and in an antiferromagnet is lowered by zero-point fluctuations of the spins, while a calculated one is the spin within a sphere."], "ground_state": {"method": "r²SCAN+U", "program": "dft", "energy_above_hull_meV_per_atom": 0}, "notes_on_the_results": {"notes": ["By their coarse meshes of k-points, the list's energies can be several meV off.", "Spins are parallel out to 4.84 Å, and opposed in all of the Fe–Fe pairs at 5.20 Å and in all at 5.56 Å. The spins form alternating (010) layers, 4.1 Å apart.", "This is the lowest state found from 13 collinear starts. The list's distances and energies, per Fe, are from rougher runs with fewer k-points, on the structure relaxed from parallel spins. With the full k-points, and relaxed only where that promised a gain, this state lies 12.7 meV per Fe below parallel spins. Relaxing this order promised next to no gain, so its structure is the one to which the parallel start relaxed. The list leaves out further states, from −7.7 up."]}}